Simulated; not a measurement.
{"material": "amorphous SiO₂/largely crystalline HfO₂ with an oxide layer of 75% Ti and 25% Ta", "family": "dipole layers between amorphous silica and largely crystalline hafnia", "design": {"dopant": "Ti", "codopant": "Ta", "share": 25}, "added_cations_1e14_per_cm2": {"Ta": 1.81, "Ti": 5.44}, "method": "Learned potentials made this structure. NEP89 quenched the two films, and PET-MAD relaxed them, and then, with every mass set to 25 u, melted the middle of the stack at 5000 K, held it at 3200 K for 4.5 ps, cooled it to 1400 K in 9 ps and then to 100 K, and relaxed it. r²SCAN at 500 eV (PAW, Γ point, dipole correction) then relaxed it for up to 12 steps, towards 0.12 eV/Å. Atoms tagged 0 stayed where the potentials put them, and those tagged 2 moved as one body. The undoped stacks' and crystalline oxides' values were calculated beforehand in the DFT code, with the same PAW files. A threshold shift is the vacuum step of a blank, which is the same stack with a layer of HfO₂, less this stack's.", "check_against_measurements": "This method missed its check: for six elements, differences between mean shifts were 0.32 V off, where 0.25 was allowed and predicting no change gives 0.44. That supports a large change's direction, and not its size. The other quantities are unchecked. Measured with Ti alone, in other stacks: about +0.25 V for 1 nm of its oxide (Maeng et al., Applied Physics Letters 96, 082905, 2010).", "limits": "There is no silicon channel, gate metal or fixed charge, and the layer was put at the interface by hand. The potentials have no explicit long-range electrostatics. PET-MAD's energies favour large dipoles more than r²SCAN's do, so it probably exaggerates differences between layers. The slab's free faces can set its gap. The melt's height is fixed by an assumed volume for each oxide, which the added thickness mostly repeats.", "note": "This is one small glass. Its step scatters from glass to glass by 0.6 to 1.2 V, depending on the layer, so only the mean of many is a prediction. A state's shares are as the DFT code divides it among the atoms, and another division would give other shares.", "zero_of_the_shifts": "The blank only adds HfO₂ to HfO₂, which should shift nothing, yet its vacuum step lies 0.26 ± 0.05 V from that of the stack with no layer, for an unknown cause. So the zero of these shifts is unsure by about that much, and those from the blank were mostly more negative than the measured ones.", "threshold_shift_of_all_cells_V": {"mean": -0.002, "standard_error": 0.066, "cells": 128, "mean_from_the_stack_with_no_layer": 0.263}, "r2SCAN": {"vacuum_step_hafnia_less_silica_eV": -1.925, "slab_gap_eV": 2.963, "highest_filled_state_shares": {"Si": 0.0, "O": 0.94, "Hf": 0.06, "Ti": 0.0, "Ta": 0.0}, "lowest_empty_state_shares": {"Si": 0.0, "O": 0.22, "Hf": 0.03, "Ti": 0.71, "Ta": 0.04}, "threshold_shift_V": 0.093, "largest_force_left_eV_per_angstrom": 0.111, "dopants": {"Ta": {"effective_coordination_number": 5.11, "oxygen_bond_angstrom": 1.946, "share_of_its_oxygens_on_Si": 0.27, "share_of_its_oxygens_on_Hf": 0.55}, "Ti": {"effective_coordination_number": 4.34, "oxygen_bond_angstrom": 1.86, "share_of_its_oxygens_on_Si": 0.21, "share_of_its_oxygens_on_Hf": 0.75}}, "Si_O_Si_bridges": 42, "oxygens_on_one_Si": 12, "O_O_bonds": 0}, "structure_from_the_learned_potentials": {"cell_angstrom": [10.5, 10.5, 29.0], "elements": "Si O O O O Si O Si O O O O O O O O Si O O O O Si Si O Si Si Si Si O O O O O O O O O Si O O O Si Si O O O Si O Si Si Si Si O O Si O O O O O O O Si Si O O Si Si O Si O O Hf O O O Hf O O Hf O Hf Hf Hf O O O Hf Hf Hf O O O O O O O O O O O Hf O Hf Hf O O O Hf Hf O Hf O Hf O O O O O Hf Hf O O O O O Hf O O O O Hf Hf O Hf O O O O O O O Hf Hf O Ti O Ta O O O O O O Ti Ti O Ti Ta O O Ti O O O O O Ti O", "tags": "1111100110011010000000000111011101111111110010011001101101101011000000012121111111212112121212121221222211211111112122222122211122122111222212221111111111111111111111111", "positions_angstrom": [[3.1, 8.799, 12.404], [8.455, 0.356, 14.113], [0.103, 7.657, 14.931], [2.574, 7.947, 11.098], [3.849, 0.261, 9.922], [8.188, 0.898, 6.688], [1.486, 5.811, 5.039], [5.246, 0.398, 16.545], [4.104, 4.299, 15.32], [5.612, 6.841, 7.036], [10.018, 4.666, 8.298], [0.138, 7.566, 10.154], [0.997, 6.073, 12.15], [2.063, 1.444, 7.659], [1.16, 10.387, 10.053], [3.98, 1.221, 5.71], [5.26, 0.381, 6.281], [0.76, 6.857, 7.355], [5.217, 0.581, 7.882], [10.128, 4.132, 5.792], [8.543, 2.496, 7.015], [6.962, 6.324, 7.834], [1.515, 7.2, 5.948], [6.756, 0.891, 5.876], [4.861, 9.972, 8.99], [1.441, 6.825, 10.758], [3.593, 1.099, 11.265], [0.686, 1.285, 10.839], [9.312, 0.175, 5.714], [7.47, 1.828, 12.267], [8.432, 6.278, 10.713], [6.827, 4.002, 11.076], [3.102, 7.544, 6.162], [9.49, 7.868, 12.504], [5.177, 9.468, 15.832], [4.633, 1.548, 15.544], [6.218, 9.442, 9.652], [4.238, 4.084, 13.685], [2.162, 1.905, 11.227], [0.123, 1.858, 9.375], [6.426, 5.657, 9.207], [8.847, 1.57, 13.095], [1.259, 4.335, 5.753], [4.125, 8.691, 8.297], [1.751, 5.74, 9.576], [7.865, 5.227, 6.969], [2.407, 1.551, 6.029], [8.588, 9.044, 10.314], [5.156, 6.719, 13.069], [0.943, 5.465, 8.176], [9.067, 4.085, 7.048], [7.676, 9.172, 8.994], [10.062, 1.302, 12.008], [0.387, 9.993, 7.578], [9.231, 7.692, 10.914], [3.474, 10.396, 12.345], [1.448, 0.438, 5.333], [9.246, 2.837, 14.049], [6.159, 6.412, 11.848], [7.754, 7.709, 8.267], [4.898, 2.076, 11.462], [8.077, 10.421, 8.033], [6.965, 5.584, 10.736], [6.241, 2.826, 12.016], [0.643, 8.482, 5.396], [5.111, 9.277, 5.957], [0.287, 9.986, 5.955], [4.492, 8.036, 6.84], [2.027, 2.975, 5.295], [0.948, 0.635, 8.58], [1.867, 4.512, 7.256], [5.74, 3.529, 13.423], [8.436, 9.67, 22.422], [0.982, 6.153, 17.413], [4.555, 9.664, 23.908], [3.39, 9.725, 20.178], [10.031, 0.706, 19.811], [6.826, 0.858, 16.772], [8.802, 9.703, 20.326], [4.96, 7.553, 16.279], [3.575, 8.135, 18.088], [4.877, 8.016, 19.697], [0.601, 0.909, 23.519], [2.384, 9.767, 18.277], [7.321, 0.922, 22.139], [6.004, 5.742, 16.897], [5.964, 9.561, 20.142], [5.852, 0.916, 23.533], [9.682, 4.538, 19.888], [3.193, 6.154, 22.428], [0.895, 8.779, 17.096], [1.746, 9.656, 23.947], [6.658, 1.796, 19.597], [4.555, 6.158, 23.91], [0.532, 4.99, 14.962], [1.748, 6.154, 23.947], [3.137, 2.92, 13.501], [7.0, 6.17, 23.961], [1.75, 2.655, 23.946], [0.96, 3.995, 19.178], [4.605, 4.414, 21.945], [0.603, 7.907, 23.524], [4.601, 0.912, 21.947], [0.602, 4.407, 23.523], [1.145, 9.519, 15.118], [8.052, 4.416, 18.653], [4.558, 2.666, 23.902], [8.533, 6.284, 20.3], [7.658, 2.499, 18.117], [9.966, 8.035, 19.942], [0.543, 6.327, 20.082], [5.017, 0.776, 19.916], [3.269, 4.82, 17.947], [2.253, 5.199, 16.112], [9.848, 0.921, 21.935], [3.823, 2.646, 20.256], [9.852, 7.915, 21.94], [4.605, 7.906, 21.95], [9.805, 9.67, 23.893], [5.852, 4.416, 23.535], [8.438, 6.17, 22.428], [8.993, 7.715, 18.262], [7.323, 7.918, 22.142], [7.001, 2.668, 23.955], [6.998, 9.668, 23.952], [6.137, 7.934, 18.005], [4.539, 4.414, 19.615], [9.112, 1.0, 17.976], [2.074, 0.907, 22.131], [9.807, 6.165, 23.901], [9.124, 2.589, 20.166], [8.436, 2.671, 22.424], [3.191, 9.658, 22.43], [0.799, 9.488, 19.666], [7.402, 6.38, 18.36], [8.697, 8.906, 16.103], [9.85, 4.418, 21.939], [2.079, 7.905, 22.138], [7.323, 4.423, 22.144], [2.075, 4.406, 22.133], [1.172, 1.179, 18.55], [9.809, 2.666, 23.895], [5.854, 7.914, 23.537], [3.191, 2.658, 22.425], [4.4, 0.425, 17.97], [10.298, 6.546, 13.448], [5.751, 6.788, 14.553], [2.773, 1.69, 14.95], [9.784, 3.291, 16.918], [2.507, 0.061, 16.245], [10.343, 0.579, 15.846], [8.823, 5.934, 16.504], [5.563, 3.383, 17.983], [3.164, 6.83, 15.716], [8.489, 0.078, 15.945], [0.366, 1.869, 17.049], [4.515, 8.146, 12.764], [5.712, 4.081, 16.347], [9.183, 4.364, 15.237], [1.823, 2.814, 16.127], [7.409, 3.536, 16.019], [1.815, 5.556, 19.018], [1.567, 0.725, 13.997], [3.269, 5.989, 20.242], [2.053, 8.634, 13.603], [4.015, 5.499, 12.971], [8.813, 5.502, 13.774], [10.014, 7.426, 16.691], [5.831, 6.037, 19.704]]}, "structure_after_r2SCAN": {"cell_angstrom": [10.5, 10.5, 29.0], "elements": "Si O O O O Si O Si O O O O O O O O Si O O O O Si Si O Si Si Si Si O O O O O O O O O Si O O O Si Si O O O Si O Si Si Si Si O O Si O O O O O O O Si Si O O Si Si O Si O O Hf O O O Hf O O Hf O Hf Hf Hf O O O Hf Hf Hf O O O O O O O O O O O Hf O Hf Hf O O O Hf Hf O Hf O Hf O O O O O Hf Hf O O O O O Hf O O O O Hf Hf O Hf O O O O O O O Hf Hf O Ti O Ta O O O O O O Ti Ti O Ti Ta O O Ti O O O O O Ti O", "tags": "1111100110011010000000000111011101111111110010011001101101101011000000012121111111212112121212121221222211211111112122222122211122122111222212221111111111111111111111111", "positions_angstrom": [[3.31, 8.649, 12.431], [8.653, 0.156, 14.202], [0.28, 7.462, 14.95], [2.668, 7.874, 11.135], [3.877, 0.24, 9.952], [8.188, 0.898, 6.688], [1.486, 5.811, 5.039], [5.493, 0.146, 16.642], [4.375, 4.086, 15.386], [5.612, 6.841, 7.036], [10.018, 4.666, 8.298], [0.207, 7.592, 10.243], [1.069, 6.013, 12.17], [2.063, 1.444, 7.659], [1.243, 10.326, 10.002], [3.98, 1.221, 5.71], [5.26, 0.381, 6.281], [0.76, 6.857, 7.355], [5.217, 0.581, 7.882], [10.128, 4.132, 5.792], [8.543, 2.496, 7.015], [6.962, 6.324, 7.834], [1.515, 7.2, 5.948], [6.756, 0.891, 5.876], [4.861, 9.972, 8.99], [1.498, 6.793, 10.787], [3.725, 1.001, 11.347], [0.812, 1.166, 10.881], [9.312, 0.175, 5.714], [7.664, 1.69, 12.33], [8.545, 6.163, 10.638], [6.998, 3.825, 11.004], [3.102, 7.544, 6.162], [9.446, 7.71, 12.537], [5.438, 9.213, 15.94], [4.892, 1.306, 15.648], [6.227, 9.445, 9.647], [4.47, 3.906, 13.748], [2.272, 1.767, 11.35], [0.199, 1.838, 9.473], [6.468, 5.618, 9.215], [9.026, 1.355, 13.161], [1.259, 4.335, 5.753], [4.125, 8.691, 8.297], [1.751, 5.729, 9.576], [7.865, 5.227, 6.969], [2.407, 1.551, 6.029], [8.585, 8.962, 10.334], [5.333, 6.543, 13.098], [0.943, 5.465, 8.176], [9.067, 4.085, 7.048], [7.688, 9.164, 9.004], [10.221, 1.051, 12.072], [0.387, 9.993, 7.578], [9.256, 7.613, 10.92], [3.678, 10.254, 12.39], [1.448, 0.438, 5.333], [9.494, 2.609, 14.095], [6.356, 6.168, 11.917], [7.754, 7.709, 8.267], [5.073, 1.932, 11.514], [8.077, 10.421, 8.033], [7.093, 5.429, 10.703], [6.442, 2.684, 12.016], [0.643, 8.482, 5.396], [5.111, 9.277, 5.957], [0.287, 9.986, 5.955], [4.492, 8.036, 6.84], [2.027, 2.975, 5.295], [0.948, 0.635, 8.58], [1.867, 4.512, 7.256], [5.976, 3.406, 13.425], [8.683, 9.333, 22.519], [1.238, 5.884, 17.524], [4.802, 9.326, 24.005], [3.634, 9.405, 20.267], [10.272, 0.369, 19.889], [7.063, 0.606, 16.906], [9.068, 9.357, 20.425], [5.207, 7.292, 16.37], [3.85, 7.85, 18.166], [5.139, 7.712, 19.786], [0.848, 0.572, 23.616], [2.636, 9.466, 18.349], [7.568, 0.584, 22.236], [6.28, 5.484, 16.913], [6.208, 9.266, 20.236], [6.1, 0.579, 23.63], [9.938, 4.216, 19.985], [3.44, 5.817, 22.525], [1.163, 8.485, 17.14], [1.993, 9.319, 24.044], [6.85, 1.574, 19.753], [4.802, 5.821, 24.007], [0.778, 4.732, 15.092], [1.995, 5.817, 24.044], [3.397, 2.704, 13.591], [7.248, 5.833, 24.058], [1.997, 2.318, 24.043], [1.184, 3.666, 19.22], [4.852, 4.077, 22.042], [0.85, 7.57, 23.62], [4.848, 0.574, 22.044], [0.849, 4.07, 23.619], [1.397, 9.286, 15.189], [8.34, 4.117, 18.725], [4.805, 2.329, 23.999], [8.783, 5.969, 20.388], [7.887, 2.206, 18.264], [10.226, 7.692, 20.039], [0.8, 5.974, 20.219], [5.246, 0.476, 20.02], [3.512, 4.526, 18.032], [2.511, 4.947, 16.201], [10.095, 0.584, 22.032], [4.045, 2.325, 20.354], [10.1, 7.578, 22.037], [4.852, 7.569, 22.047], [10.052, 9.333, 23.99], [6.099, 4.079, 23.632], [8.686, 5.833, 22.525], [9.276, 7.396, 18.339], [7.57, 7.581, 22.239], [7.248, 2.331, 24.052], [7.245, 9.331, 24.049], [6.413, 7.638, 18.113], [4.783, 4.091, 19.699], [9.344, 0.707, 18.087], [2.322, 0.57, 22.228], [10.054, 5.828, 23.998], [9.365, 2.261, 20.255], [8.684, 2.334, 22.521], [3.438, 9.32, 22.526], [1.048, 9.137, 19.715], [7.667, 6.074, 18.421], [8.941, 8.668, 16.217], [10.097, 4.081, 22.036], [2.326, 7.568, 22.235], [7.57, 4.086, 22.241], [2.322, 4.069, 22.23], [1.417, 0.862, 18.654], [10.056, 2.329, 23.992], [6.101, 7.577, 23.634], [3.438, 2.321, 22.521], [4.648, 0.152, 18.066], [10.334, 6.433, 13.449], [5.918, 6.66, 14.581], [3.032, 1.448, 15.024], [10.034, 2.987, 16.974], [2.755, -0.188, 16.328], [10.572, 0.311, 15.96], [9.076, 5.673, 16.566], [5.835, 3.122, 18.062], [3.397, 6.585, 15.817], [8.721, -0.159, 16.038], [0.643, 1.6, 17.143], [4.73, 7.958, 12.67], [5.983, 3.802, 16.409], [9.464, 4.1, 15.308], [2.092, 2.552, 16.217], [7.669, 3.273, 16.081], [2.052, 5.234, 19.103], [1.776, 0.514, 14.104], [3.513, 5.65, 20.338], [2.358, 8.443, 13.703], [4.183, 5.322, 13.053], [9.006, 5.245, 13.853], [10.257, 7.167, 16.744], [6.076, 5.704, 19.756]]}, "run_times": ["melt and quench of 2 cells with the learned potential PET-MAD, 64 runs (169 atoms): 2,321 to 8,262 s each on 4 vCPUs (AMD EPYC, Intel Xeon).", "r²SCAN relaxation, 128 runs (169 atoms): 108 to 1,834 s each on 16 vCPUs (AMD EPYC, Intel Xeon).", "HSE06 single point, 4 runs (169 atoms): 456 to 996 s each on 16 vCPUs (AMD EPYC, Intel Xeon)."]}